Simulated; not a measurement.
{"formula": "MgTiCu2", "space_group": "P4/mmm", "property": "relaxed structure and formation energy", "method": {"name": "r²SCAN", "program": "dft", "known_error": "On alloys and other crystals with few anions or none in our tests, it missed measured formation enthalpies by 0.05 eV per atom and volumes by 1.5% on average. Its competing phases and elements may have used any of our builds. Put on one zero, their energies agreed within 0.13 meV per atom in nine of ten, but about one magnetic run in fifty ended in another state."}, "notes": ["A learned potential took the relaxation's first steps, and DFT finished it. No distortion of lower symmetry was looked for, except any that an order of spins or orbitals brings, so the crystal may be unstable against one.", "The hull is built from a list of measured and predicted phases of these elements, in the same method. Most of those were relaxed by a learned potential and then loosely by DFT, which in a few left the potential's cell as it was.", "In our tests the cohesive energies of 22 transition metals missed by 0.4 eV per atom on average, and a compound carries its elements' errors in proportion.", "The states at the Fermi level are averaged over about 0.1 eV.", "The formation energy is relative to hcp Mg, ω-Ti (lower in r²SCAN than its usual form) and fcc Cu.", "r²SCAN can give a metal moments that are too large, or that the real one lacks, and can choose the wrong order."], "caution": "Some of these results are doubtful; see the notes after them.", "values": {"formation_energy_eV_per_atom": -0.079, "energy_above_hull_meV_per_atom": 48, "cohesive_energy_eV_per_atom": 3.62, "band_gap_eV": 0.0, "states_at_fermi_level_per_eV_per_atom": 0.52, "unenhanced_sommerfeld_coefficient_mJ_per_K2_per_mol_of_atoms": 1.22, "density_g_per_cm3": 5.57, "volume_Å3_per_atom": 14.85, "magnetic_order": "antiferromagnetic", "kind_of_order_is_decided_in_this_method": false, "net_moment_μB_per_formula_unit": 0.0, "dimensions_of_bonding": 3, "is_polar": false, "nearest_neighbours_Å": {"Ti–Cu": 2.61, "Mg–Cu": 2.76}, "neighbours": {"Mg": "8 Cu at 2.76 Å, 4 Mg at 3.07 Å and 2 Ti at 3.15 Å", "Ti": "8 Cu at 2.61 Å, 4 Ti at 3.07 Å and 2 Mg at 3.15 Å", "Cu": "4 Ti at 2.61 Å, 4 Mg at 2.76 Å and 5 Cu (1 at 2.89 and 4 at 3.07 Å)"}, "lowest_mixture_of_other_formulas": [{"formula": "TiCu", "space_group": "P4/nmm", "share_of_atoms": 0.5, "formation_energy_eV_per_atom": -0.143, "structure_is_from": "the Materials Project"}, {"formula": "MgCu2", "space_group": "Fd-3m", "share_of_atoms": 0.25, "formation_energy_eV_per_atom": -0.126, "structure_is_from": "the Materials Project"}, {"formula": "Mg2Cu", "space_group": "Fddd", "share_of_atoms": 0.25, "formation_energy_eV_per_atom": -0.095, "structure_is_from": "the Materials Project"}], "energy_above_that_mixture_meV_per_atom": 48}, "structure": {"cell": {"a": 3.07, "c": 6.305}, "sites": [["Mg", "1a", 0, 0, 0], ["Ti", "1b", 0, 0, 0.5], ["Cu", "2h", 0.5, 0.5, 0.2712]], "relaxed_in": "r²SCAN", "before_relaxation": {"source": "a calculated one from the Alexandria database", "space_group": "P4/mmm", "cell": {"a": 3.098, "c": 6.344}, "sites": [["Mg", "1a", 0, 0, 0], ["Ti", "1b", 0, 0, 0.5], ["Cu", "2h", 0.5, 0.5, 0.2712]]}}, "notes_on_the_results": {"notes": ["Another structure of this formula, one built by analogy with a form of TiCu₂Zn, in space group Fm-3m, lies 3 meV per atom below the crystal, which counts as a tie, and its volume is about 3% smaller.", "The magnetic order is undecided, since the lowest states are too close to rank with confidence."]}, "run_times": {"relaxation_and_ground_state": ["The learned potential PET-MAD, first guess at the structure, which DFT may not use (4 atoms): 10 s on 4 vCPUs (Intel Xeon).", "r²SCAN single point, 7 runs: from 4 s (4 atoms, 512 k-points, light settings) to 31 s (8 atoms, 256 k-points, spin-polarised, light settings) on 4 vCPUs (Intel Xeon), summing to 2.0 min.", "r²SCAN single point, 3 runs (spin-polarised): from 10 s (16 atoms, 128 k-points, light settings) to 19 s (16 atoms, 900 k-points) on 16 vCPUs (AMD EPYC), summing to 40 s.", "r²SCAN relaxation (4 atoms, 576 k-points, spin-polarised, 7 steps): 15 s on 4 vCPUs (Intel Xeon).", "r²SCAN relaxation, 2 runs (4 atoms, spin-polarised, 5 steps): 10 s (3,388 k-points) and 13 s (3,600 k-points) on 16 vCPUs (AMD EPYC).", "r²SCAN single point, 2 runs (8 atoms, 256 k-points, spin-polarised, light settings): 25 to 45 s each on 4 vCPUs (Intel Xeon).", "r²SCAN single point with band energies (16 atoms, 900 k-points, bands at 120 k-points, spin-polarised): 88 s on 16 vCPUs (Intel Xeon).", "Together these used 55 vCPU-minutes."]}}